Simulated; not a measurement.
{"formula": "TlI", "space_group": "Pm-3m", "property": "a first look at the phonon spectrum and its stability", "method": {"name": "harmonic phonons in a learned potential, starting from the crystal as relaxed in r²SCAN+rVV10", "program": "the learned potential PET-MAD", "settings": {"potential": "PET-MAD"}, "run_in": "PET-MAD", "by_quantity": ["standard entropy: PET-MAD, harmonic, on a structure that the potential relaxed and DFT didn't, at 298 K", "heat capacity: PET-MAD, harmonic, at constant volume, on a structure that the potential relaxed and DFT didn't, at 298 K", "highest phonon at Γ without LO–TO splitting: PET-MAD, harmonic, on a structure that the potential relaxed and DFT didn't"], "in_general": "The potential, and not DFT, relaxes the crystal. Force constants come from moving each atom in a supercell. A potential has no electric fields or spins, so the LO–TO splitting is missing. In PET-MAD, 14 of 217 non-magnetic crystals known at room temperature have imaginary modes, and nine in ten of the stable ones' entropies lie within 8% of measured ones (CRC Handbook; Robie and Hemingway, 1995). The potential gives the forces, and no DFT is run. Our own scripts relax the crystal, and find the force constants and frequencies at the calculated wavevectors. phonopy interpolates, and the scripts sum over its modes."}, "notes": ["Harmonic phonons in the learned potential PET-MAD, which learned r²SCAN, from moving each atom in a supercell at least 24 Å across. The potential itself relaxed the crystal, to 38.50 Å³ per atom, and every value here is for that structure, which DFT didn't relax. The potential has no electric fields, so a polar insulator's LO–TO splitting is missing, and the top of its spectrum may be too low.", "Dispersion: every mode's frequency in cm⁻¹ along three lines from Γ, in the reciprocal axes of the conventional cell, up to the wave that doubles the primitive cell. A point with * is interpolated."], "structure": {"cell": {"a": 4.186}, "sites": [["Tl", "1a", 0, 0, 0], ["I", "1b", 0.5, 0.5, 0.5]], "relaxed_in": "r²SCAN+rVV10", "starting_structure": "a calculated one from the Materials Project"}, "values": {"has_no_imaginary_phonon_by_a_learned_potential": true, "lowest_optical_phonon_at_Γ_(negative_if_imaginary)_by_a_learned_potential_in_cm⁻¹": 25, "highest_phonon_at_Γ_without_the_LO_shift_by_a_learned_potential_in_cm⁻¹": 25, "lowest_phonon_among_the_waves_that_double_the_cell_(negative_if_imaginary)_by_a_learned_potential_in_cm⁻¹": 15, "most_imaginary_phonon_(negative_or_0_if_there_is_none)_by_a_learned_potential_in_cm⁻¹": 0, "top_of_the_phonon_spectrum_by_a_learned_potential_in_cm⁻¹": 92, "mean_phonon_frequency_by_a_learned_potential_in_cm⁻¹": 42, "ratio_of_the_lowest_phonon_gap's_upper_edge_to_its_lower_(1_if_there_is_no_gap)_by_a_learned_potential": 1, "zero-point_energy_by_a_learned_potential_in_meV_per_atom": 7.8, "vibrational_entropy_at_298_K_by_a_learned_potential_in_J/(K·mol_of_atoms)": 67.5, "harmonic_heat_capacity_at_298_K_by_a_learned_potential_in_J/(K·mol_of_atoms)": 24.8}, "notes_on_the_results": {"notes": ["Stability: no mode is imaginary at the wavevectors that were calculated, and the interpolation finds none between them, though it can miss a weak instability to a uniform strain.", "At Γ the optical modes are at 25 (×3) cm⁻¹. The whole spectrum's top is 92 cm⁻¹.", "On the zone's boundary, where a wave doubles the cell, the lowest mode at each point is 15 cm⁻¹ at M, 17 cm⁻¹ at X and 35 cm⁻¹ at R. The softest has 100% of its kinetic energy on Tl. Tl moves furthest.", "The spectrum has no gap wider than 6 cm⁻¹.", "The mean frequency is 42 cm⁻¹. By element it is 31 for Tl and 53 for I. At 298 K the root-mean-square displacement along one axis is 0.247 Å for Tl and 0.171 Å for I.", "The zero-point energy is 7.8 meV per atom, and the vibrational free energy, with it, is −131 meV per atom at 298 K, −373 at 600 K and −754 at 1000 K. At 298 K the entropy is 67.5 and the heat capacity at constant volume 24.8 J/(K·mol of atoms), which is 100% of 3R. These leave out anharmonicity, thermal expansion and any part of the electrons or spins.", "Along (ζ, 0, 0), ζ = 0: 0 (×3), 25 (×3); ζ = 1/8*: 9 (×2), 22, 31 (×2), 66; ζ = 1/4: 14 (×2), 33 (×2), 40, 92; ζ = 3/8*: 16 (×2), 37 (×2), 53, 86; ζ = 1/2: 17 (×2), 40 (×2), 60, 77.", "Along (ζ, ζ, 0), ζ = 0: as above; ζ = 1/8*: 11, 17, 26, 34, 34, 79; ζ = 1/4: 15, 25, 33, 44, 45, 74; ζ = 3/8*: 15, 30, 30, 40, 55, 63; ζ = 1/2: 15, 26, 31 (×2), 58 (×2).", "Along (ζ, ζ, ζ), ζ = 0: as above; ζ = 1/8: 17 (×2), 29, 35 (×2), 87; ζ = 1/4: 26 (×2), 39, 53 (×2), 65; ζ = 3/8: 33 (×2), 34, 63, 66 (×2); ζ = 1/2: 35 (×3), 71 (×3)."]}, "run_times": {"this_calculation": ["The learned potential PET-MAD, relaxation, and finite-displacement phonons in a supercell (256 atoms, 12 displacements): 17 s on 4 vCPUs (AMD EPYC).", "phonopy, phonon spectrum and thermal properties from given force constants (2 atoms): 1 s on 4 vCPUs (Intel Xeon).", "phonopy, phonon dispersion from given force constants (2 atoms): 1 s on 4 vCPUs (Intel Xeon).", "Together these used 76 vCPU-seconds."]}}